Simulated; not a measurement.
{"formula": "Cs2PbI3Br", "space_group": "I4mm", "property": "point defect", "of": {"defect": "Br vacancy"}, "method": {"name": "r²SCAN+rVV10 supercell at one k-point, searched from several starting structures in PBEsol, corrected for its size, and set against HSE06's band edges", "program": "VASP 6.6.1, with our DFT code for the band edges and the permittivity, and pydefect 0.10.1 for the correction", "known_error": "Seven anion vacancies' levels were 0.6 eV from measured ones on average; formation energies were 0.5 eV off for Schottky and Frenkel pairs, nearly all in halides, and a like calculation of neutral oxygen vacancies was 0.8 eV off."}, "notes": ["The remaining notes are on the crystal's structure and ground state.", "Without spin–orbit coupling, the gap in r²SCAN+rVV10 of a halide of Tl or Pb is typically about 10% too narrow.", "With spin–orbit coupling a gap in r²SCAN+rVV10 is usually too narrow, so it needn't be nearer the real one than the gap without."], "caution": "Some of these results are doubtful; see the notes after them.", "values": {"stable_charges": null, "transition_levels": null, "formation_energy_with_fermi_level_at_valence_band_top_eV": null, "formation_energy_with_fermi_level_in_mid_gap_eV": null}, "structure": {"cell": {"a": 6.225, "c": 18.599}, "sites": [["Cs", "2a", 0, 0, 0], ["Cs", "2a", 0, 0, 0.2786], ["Pb", "2a", 0, 0, 0.6273], ["I", "2a", 0, 0, 0.8018], ["I", "4b", 0, 0.5, 0.1344], ["Br", "2a", 0, 0, 0.4692]], "relaxed_in": "r²SCAN+rVV10", "starting_structure": "a calculated one from the Open Quantum Materials Database"}, "ground_state": {"method": "r²SCAN+rVV10", "program": "our DFT code", "energy_above_hull_meV_per_atom": 72, "magnetic_order": "none"}, "notes_on_the_results": {"notes": ["Charges from +1 to −1 were calculated, in a supercell of 56 atoms whose images lie 12.4 Å apart. There, at one mean-value k-point, away from Γ, VASP relaxed four defect structures with PBEsol, and then, with r²SCAN+rVV10, the best at each charge that the defect held. A relaxation stops, often at its first step in the second functional, once it is predicted to gain under 4 meV more in the first or 8 meV in the second, and that gain is counted. One that runs out of steps may have up to 50 meV left. The size correction (after Kumagai and Oba) uses a static permittivity taken as 6.9 to 17.4 by axis. In our DFT code's perturbation theory with r²SCAN a polar vibration is too near zero in frequency to fix the permittivity, and that vibration is taken as real and very soft.", "The band edges are HSE06's, by our DFT code, 2.4 eV apart. Aligned by the mean electrostatic potential, HSE06's valence-band top lies 0.18 eV below r²SCAN+rVV10's, and its conduction-band bottom 0.07 eV above r²SCAN+rVV10's, whose gap is 2.11 eV with the supercell's settings. These values leave out spin–orbit coupling, which narrows the ground state's gap by 0.87 eV. Unless it is said below, a deep level stays put while those edges move, so its depth changes by that edge's shift.", "The defect's levels aren't settled, since at a charge of +1 and −1 the whole cell rearranged. Started from the same rearrangement, the perfect supercell falls by 0.77 eV in PBEsol, so at the search's rough settings the crystal itself isn't stable.", "These further numbers aren't settled. States at a charge of +1 and −1 aren't counted, since the whole cell rearranged. If they are counted, then by r²SCAN+rVV10's own states, at +1 and −1, (+1/−1) lies 0.02 eV below the conduction-band bottom. A rearranged cell's energy may include the 0.77 eV that the perfect supercell gains too. The formation energy in mid-gap is then −0.53 eV, under the conditions of growth that favour the defect most."]}, "run_times": {"this_property": ["Our DFT code, r²SCAN single point, 2 runs (7 atoms): 9 s (32 k-points) and 13 s (100 k-points) on 4 vCPUs (Intel Xeon).", "Our DFT code, r²SCAN single point with band energies, 7 runs (7 atoms): from 10 s (32 k-points, bands at 7 k-points) to 19 s (32 k-points, bands at 39 k-points) on 4 vCPUs, summing to 92 s.", "Our DFT code, HSE06 single point (7 atoms, 32 k-points): 3.1 min on 16 vCPUs (AMD EPYC).", "Our DFT code, r²SCAN DFPT Γ-point phonons, permittivity and Born charges with their ground state (7 atoms, 36 k-points, 1,125-point k-mesh for the density and further k-points of its own for the field's response): 2.8 min on 16 vCPUs (Intel Xeon).", "Our DFT code, r²SCAN DFPT Γ-point phonons with their ground state (7 atoms, 200 k-points): 1.8 min on 16 vCPUs (Intel Xeon).", "pydefect, finite-size charge corrections, 6 runs: 2 to 4 s each on 4 vCPUs, summing to 16 s.", "Its runs, timed or not, include those on the perfect crystal, and any on an element, but not those behind its hull of competing phases."]}}